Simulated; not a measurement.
{"formula": "Au2PdAl", "space_group": "Fmmm", "property": "orbital make-up of the electronic states", "method": {"name": "r²SCAN, with Löwdin's projections of the states", "program": "our DFT code", "known_error": "In our tests on 61 crystals, our DFT code and VASP agreed within 0.05 eV on a centre and 1 point on a share nine times in ten, but another choice of orbitals often changes a share by 10 to 60% of itself, and typically moves a centre by 0.1 eV, or by 0.3 for an early metal's d and 0.7 for a metal's p."}, "notes": ["Our DFT code projects the states on free atoms' orbitals, made orthogonal by Löwdin's method, and our own script averages over energy, so counts and shares are approximate.", "A shell's centre is the mean energy of the middle 80% of its filled states, over all its element's atoms, and its marks are the means around their 10% and 90% points. Its count includes its share of the bonds, so a formally empty shell has one too.", "Energies are from the Fermi level, and states are counted down to −12 eV, or −17 for Al 3p. A shell may have gaps between its marks, so its centre is a mean and needn't be a level. Weight in a distant band can pull a mark far out, and the centre too.", "Densities of states are of both spins, and are converged to about 5%, except beside narrow peaks and in dips. Those at the Fermi level are averaged over about 0.1 eV, so beside a steep edge they take in its tail.", "The rest of the states lies in shells that aren't named, such as most elements' outer s, or in no orbital, as between the atoms. Most metals' empty p shells aren't projected on, so their neighbours' counts and shares take in part of that weight.", "These states are calculated without spin–orbit coupling, which would split Au 5d."], "structure": {"cell": {"a": 7.741, "b": 7.933, "c": 8.354}, "sites": [["Au", "8f", 0.25, 0.25, 0.25], ["Au", "8g", 0.1882, 0, 0], ["Pd", "8h", 0, 0.3122, 0], ["Al", "8i", 0, 0, 0.2596]], "relaxed_in": "r²SCAN", "starting_structure": "a calculated one from the Alexandria database"}, "values": {"filled_shells": {"Au 5d": {"electrons_per_atom": 9.7, "centre_eV": -5.03, "lower_mark_eV": -6.7, "upper_mark_eV": -2.8}, "Pd 4d": {"electrons_per_atom": 9.4, "centre_eV": -3.15, "lower_mark_eV": -5.7, "upper_mark_eV": -1.6}, "Al 3p": {"electrons_per_atom": 2.3, "centre_eV": -4.49, "lower_mark_eV": -7.7, "upper_mark_eV": -0.6}}, "states_at_the_fermi_level_per_eV_per_atom": 0.29, "mean_states_per_eV_per_atom_in_ranges_from_the_fermi_level": {"−1.5 to 0 eV": 0.36, "−0.3 to 0 eV": 0.35, "0 to 0.3 eV": 0.27, "0 to 1.5 eV": 0.26}, "shares_at_the_fermi_level_percent": {"Al 3p": 29, "Pd 4d": 22, "Au 5d": 16, "the rest": 33}, "states_at_the_fermi_level_per_eV_per_atom_of_its_element": {"Au 5d": 0.092, "Pd 4d": 0.26, "Al 3p": 0.34}}, "ground_state": {"method": "r²SCAN", "program": "our DFT code", "energy_above_hull_meV_per_atom": 36, "magnetic_order": "none"}, "notes_on_the_results": {"notes": ["Within 1.5 eV of the Fermi level the density of states, per eV and atom and averaged over about 0.1 eV, is highest (0.68) at −1.40 eV. Within 1.5 eV of the Fermi level it is lowest (0.21) at −0.75 eV."]}, "run_times": {"this_property": ["Our DFT code, r²SCAN single point with density of states (8 atoms, 9×9×9 k-mesh, 16×16×16 k-mesh for the density of states): 28 s on 16 vCPUs (AMD EPYC)."]}}